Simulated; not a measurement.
{"formula": "Pt3ZnAl2", "space_group": "P4/mmm", "property": "electric field gradients and quadrupole couplings", "method": {"name": "r²SCAN", "program": "dft", "known_error": "These runs use's own PAW data, which differ from the ground state's."}, "notes": ["The gradients are for atoms at rest. Vzz is the tensor's principal value of largest size. A coupling is the size of eQVzz/h, for the isotope's tabulated quadrupole moment Q (Stone, IAEA, INDC(NDS)-0833, 2021). A site's number counts its element's sites in the structure's order.", "Spin–orbit coupling is left out, which can move the gradients at and beside Pt. In our tests it moved some heavy elements' by next to nothing, and Bi's in Bi₂Se₃ by over half."], "caution": "Some of these results are doubtful; see the notes after them.", "structure": {"cell": {"a": 2.852, "c": 10.553}, "sites": [["Pt", "1a", 0, 0, 0], ["Pt", "2g", 0, 0, 0.3249], ["Zn", "1d", 0.5, 0.5, 0.5], ["Al", "2h", 0.5, 0.5, 0.1677]], "relaxed_in": "r²SCAN", "starting_structure": "a calculated one from the Alexandria database"}, "values": {"sites": {"Pt1": {"Vzz_1e21_V_per_m2": 8.1, "asymmetry": 0.0, "Vzz_axis": "along c"}, "Pt2": {"Vzz_1e21_V_per_m2": 11.7, "asymmetry": 0.0, "Vzz_axis": "along c"}, "Zn": {"Vzz_1e21_V_per_m2": -1.97, "asymmetry": 0.0, "isotope": "67Zn", "quadrupole_coupling_size_MHz": 5.81, "highest_NQR_line_MHz": 1.74}, "Al": {"Vzz_1e21_V_per_m2": -0.59, "asymmetry": 0.0, "isotope": "27Al", "quadrupole_coupling_size_MHz": 2.08, "highest_NQR_line_MHz": 0.624}}}, "ground_state": {"method": "r²SCAN", "program": "dft", "energy_above_hull_meV_per_atom": 61, "magnetic_order": "none"}, "notes_on_the_results": {"notes": ["By Löwdin's projections in the DFT code, Pt1's d orbitals hold 9.05 electrons, and dxy + dx²−y² − (dxz + dyz)/2 − dz² is −0.05, with z along the axis of Vzz; Pt2's d orbitals hold 9.16 electrons, and dxy + dx²−y² − (dxz + dyz)/2 − dz² is −0.07, with z along the axis of Vzz. These counts move charge from anions to cations, so they compare only between sites with like neighbours, and to about 0.03 electron. A positive imbalance makes Vzz more positive, but uneven p orbitals, which aren't counted, often outweigh it.", "The gradient at Pt1 and Pt2 is what is left of large parts that cancel.", "At Zn and Al, a coarser mesh of k-points may change the gradient by up to a quarter, or by 0.04 × 10²¹ V/m² where it is small.", "We haven't compared a gradient at Pt1 and Pt2 with measurement, so the known error doesn't cover it."]}, "run_times": {"this_property": ["r²SCAN single point with electric field gradients (6 atoms, 4,500 k-points): 45 s on 4 vCPUs (Intel Xeon).", "r²SCAN single point with electric field gradients on a coarser k-mesh as a check (6 atoms, 2,048 k-points): 17 s on 4 vCPUs (Intel Xeon).", "r²SCAN single point (6 atoms, 972 k-points): 18 s on 4 vCPUs (AMD EPYC).", "Together these used 5.3 vCPU-minutes."]}}